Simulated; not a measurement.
{"formula": "KC8", "space_group": "Fddd", "property": "plasma frequency and Fermi velocity", "method": {"name": "r²SCAN", "program": "The DFT code and BoltzTraP2 26.3.1", "known_error": "In our tests on 28 metals, its plasma frequencies missed the measured ones by 13% in the median and were mostly too high, most of all in the magnets Fe and FeSn, at 1.7 and 2.6 times the measured."}, "notes": ["BoltzTraP2 interpolated the bands from 1163 irreducible k-points. The sums over the Fermi surface are at 300 K, without spin–orbit coupling. The plasma frequency is Drude's, unscreened. All electrons are taken to have one mean free path λ, which isn't calculated. Correlations that make electrons heavier are left out."], "structure": {"origin_choice": 2, "cell": {"a": 4.952, "b": 8.578, "c": 21.233}, "sites": [["K", "8a", 0.125, 0.125, 0.125], ["C", "32h", 0.1249, 0.2917, 0.5012], ["C", "32h", 0.1248, 0.2917, 1]], "relaxed_in": "r²SCAN", "starting_structure": "a calculated one from the Materials Project"}, "values": {"plasma_frequency_eV": 4.17, "rms_fermi_velocity_1e5_m_per_s": 6.33, "resistivity_times_mean_free_path_1e-16_ohm_m2": 20.0, "lowest_plasma_frequency_eV": 0.96, "highest_plasma_frequency_eV": 5.07, "resistivity_times_mean_free_path_along_best_axis_1e-16_ohm_m2": 13.9, "resistivity_times_mean_free_path_along_worst_axis_1e-16_ohm_m2": 182}, "measured": ["Measured: plasma energy 5.8 eV (unscreened, graphite intercalation compound, EELS)."], "ground_state": {"method": "r²SCAN", "program": "dft", "energy_above_hull_meV_per_atom": 0, "magnetic_order": "none"}, "notes_on_the_results": {"notes": ["The plasma frequency is 5.07 eV along b, 5.06 along a and 0.96 along c, with a root mean square of 4.17.", "The resistivity times λ is 13.9 × 10⁻¹⁶ Ω m² along a, 13.9 along b and 182 along c, with a harmonic mean of 20.0."]}, "run_times": {"this_property": ["r²SCAN single point with band energies, 7 runs (18 atoms, 225 k-points): from 8 s (bands at 77 k-points) to 31 s (bands at 1,163 k-points) on 16 vCPUs (AMD EPYC), summing to 2.0 min.", "BoltzTraP2, band interpolation and Boltzmann transport, 4 runs (18 atoms, 7 bands): from 6 s (176 irreducible k-points) to 10 s (1,163 irreducible k-points) on 4 vCPUs (Intel Xeon), summing to 30 s.", "Together these used 35 vCPU-minutes."]}}